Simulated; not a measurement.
{"formula": "Mg2Pd4AuSb", "space_group": "R-3m", "property": "orbital make-up of the electronic states", "method": {"name": "r²SCAN, with Löwdin's projections of the states", "program": "our DFT code", "known_error": "In our tests on 61 crystals, our DFT code and VASP agreed within 0.05 eV on a centre and 1 point on a share nine times in ten, but another choice of orbitals often changes a share by 10 to 60% of itself, and typically moves a centre by 0.1 eV, or by 0.3 for an early metal's d and 0.7 for a metal's p."}, "notes": ["Our DFT code projects the states on free atoms' orbitals, made orthogonal by Löwdin's method, and our own script averages over energy, so counts and shares are approximate.", "A shell's centre is the mean energy of the middle 80% of its filled states, over all its element's atoms, and its marks are the means around their 10% and 90% points. Its count includes its share of the bonds, so a formally empty shell has one too.", "Energies are from the Fermi level, and states are counted down to −12 eV, or −17 for Sb 5s and Sb 5p. A shell may have gaps between its marks, so its centre is a mean and needn't be a level. Weight in a distant band can pull a mark far out, and the centre too.", "Densities of states are of both spins, and are converged to about 5%, except beside narrow peaks and in dips. Those at the Fermi level are averaged over about 0.1 eV, so beside a steep edge they take in its tail.", "The rest of the states lies in shells that aren't named, such as most elements' outer s, or in no orbital, as between the atoms. Most metals' empty p shells aren't projected on, so their neighbours' counts and shares take in part of that weight.", "These states are calculated without spin–orbit coupling, which would split Au 5d and Sb 5p."], "structure": {"cell": {"a": 4.527, "c": 22.233}, "sites": [["Mg", "6c", 0, 0, 0.2578], ["Pd", "6c", 0, 0, 0.1295], ["Pd", "6c", 0, 0, 0.3793], ["Au", "3a", 0, 0, 0], ["Sb", "3b", 0, 0, 0.5]], "relaxed_in": "r²SCAN", "starting_structure": "a calculated one from the Alexandria database"}, "values": {"filled_shells": {"Pd 4d": {"electrons_per_atom": 9.5, "centre_eV": -3.06, "lower_mark_eV": -5.1, "upper_mark_eV": -1.6}, "Au 5d": {"electrons_per_atom": 9.8, "centre_eV": -4.32, "lower_mark_eV": -5.4, "upper_mark_eV": -2.0}, "Sb 5s": {"electrons_per_atom": 1.6, "centre_eV": -10.42, "lower_mark_eV": -11.4, "upper_mark_eV": -3.2}, "Sb 5p": {"electrons_per_atom": 3.7, "centre_eV": -4.3, "lower_mark_eV": -6.4, "upper_mark_eV": -0.5}}, "states_at_the_fermi_level_per_eV_per_atom": 0.35, "mean_states_per_eV_per_atom_in_ranges_from_the_fermi_level": {"−1.5 to 0 eV": 0.4, "−0.3 to 0 eV": 0.41, "0 to 0.3 eV": 0.3, "0 to 1.5 eV": 0.27}, "shares_at_the_fermi_level_percent": {"Pd 4d": 37, "Sb 5p": 23, "Au 5d": 3, "Sb 5s": 2, "the rest": 34}, "states_at_the_fermi_level_per_eV_per_atom_of_its_element": {"Pd 4d": 0.26, "Au 5d": 0.081, "Sb 5s": 0.07, "Sb 5p": 0.65}}, "ground_state": {"method": "r²SCAN", "program": "our DFT code", "energy_above_hull_meV_per_atom": 40, "magnetic_order": "none"}, "notes_on_the_results": {"notes": ["Within 1.5 eV of the Fermi level the density of states, per eV and atom and averaged over about 0.1 eV, is highest (0.85) at the lower end of that range. Within 1.5 eV of the Fermi level it is lowest (0.24) at +1.35 eV."]}, "run_times": {"this_property": ["Our DFT code, r²SCAN single point with density of states (8 atoms, 9×9×9 k-mesh, 17×17×17 k-mesh for the density of states): 25 s on 16 vCPUs (AMD EPYC)."]}}